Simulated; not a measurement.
{"formula": "ScMgGa2", "space_group": "Cmcm", "property": "electric field gradients and quadrupole couplings", "method": {"name": "r²SCAN", "program": "dft", "known_error": "In our tests on 74 crystals, 83 quadrupole couplings of various elements lay typically 10% from the measured ones, and within 25% four times in five, though small ones can be far off."}, "notes": ["The gradients are for atoms at rest. Vzz is the tensor's principal value of largest size. A coupling is the size of eQVzz/h, for the isotope's tabulated quadrupole moment Q (Stone, IAEA, INDC(NDS)-0833, 2021)."], "caution": "Some of these results are doubtful; see the notes after them.", "values": {"sites": {"Sc": {"Vzz_1e21_V_per_m2": 3.34, "asymmetry": 0.82, "isotope": "45Sc", "quadrupole_coupling_size_MHz": 17.8, "highest_NQR_line_MHz": 3.53}, "Mg": {"Vzz_1e21_V_per_m2": -1.05, "asymmetry": 0.0, "isotope": "25Mg", "quadrupole_coupling_size_MHz": 5.05, "highest_NQR_line_MHz": 1.51}, "Ga": {"Vzz_1e21_V_per_m2": 5.32, "asymmetry": 0.1, "Vzz_axis": "towards a neighbouring Ga", "isotope": "69Ga", "quadrupole_coupling_size_MHz": 22.0, "highest_NQR_line_MHz": 11.0}}}, "structure": {"cell": {"a": 4.115, "b": 11.811, "c": 6.395}, "sites": [["Sc", "4c", 0, 0.052, 0.25], ["Mg", "4c", 0, 0.7769, 0.25], ["Ga", "8f", 0, 0.3976, 0.0522]], "relaxed_in": "r²SCAN", "starting_structure": "a calculated one from the Alexandria database"}, "ground_state": {"method": "r²SCAN", "program": "dft", "energy_above_hull_meV_per_atom": 47, "magnetic_order": "none"}, "notes_on_the_results": {"notes": ["Among the atoms of Ga, Vzz lies along 2 different directions.", "By Löwdin's projections, Ga's p orbital along the axis of Vzz holds 0.85 electrons, and the two across it 1.00 each on average. These counts move charge from anions to cations, so they compare only between sites with like neighbours, and to about 0.03 electron. In our tests an imbalance of under 0.2 electron followed the gradient poorly.", "At Sc and Mg, a coarser mesh of k-points may change the gradient by up to a quarter, or by 0.04 × 10²¹ V/m² where it is small.", "Where the asymmetry is near 1, Vzz's sign and axis say little.", "The remaining notes are on the crystal's structure and ground state.", "The crystal lies 47 meV per atom above another structure of this formula, one from Alexandria in space group P4/mmm."]}, "run_times": {"this_property": ["r²SCAN single point with electric field gradients, 2 runs (8 atoms): 10 s (1,280 k-points) and 15 s (2,640 k-points) on 16 vCPUs (AMD EPYC).", "r²SCAN single point (8 atoms, 600 k-points): 21 s on 4 vCPUs (AMD EPYC).", "Together these used 8.1 vCPU-minutes."]}}